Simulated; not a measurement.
{"formula": "Ti8FeRh3", "space_group": "P4/mmm", "property": "optical response and colour of a metal", "method": {"name": "r²SCAN", "program": "dft", "known_error": "In our tests on 21 metals, its reflectance near 633 nm missed the measured one by 4 percentage points in the median, but by 19 to 28 in copper, TiN and AuAl₂, and in an earlier test by 38 in VN."}, "notes": ["The spectrum is that of independent particles, without local fields or spin–orbit coupling. The free electrons' damping isn't calculated, but taken as 0.1 eV. The transitions between bands are smeared by 0.1 eV, and their lifetimes, which would smooth peaks and dips, are left out.", "A reflectance is a flat surface's at normal incidence, and the colour is that of its mirror reflection in daylight. They and ε are means over polarisations. The film is free-standing and has that mean ε, and the sunlight is AM1.5G. The sphere is far smaller than the wavelength, and a value for a range is a mean over photon energy.", "These are the figures of the magnetic order that is given, and can change much with that order. The plasma energy and colour can be far off if the moments are false.", "The lowest plasmon is taken as the first energy at which ε₁ rises through zero with an ε₂ under 2, or under 5 if that zero is sharp. The strongest peak of energy loss can lie far higher. Over 8 eV ε₁ often grazes zero, so the plasmon can be many eV wide, and another zero could have counted. Its energy hasn't been tested against measurement.", "The remaining notes are on the crystal's structure and ground state.", "r²SCAN puts the magnetic metals Cr, Fe and Co too low in energy beside many of their compounds, so one that has been made can seem unstable, most of all where that element is among its competing phases."], "caution": "The crystal's structure or ground state is in some doubt; see the notes after the results.", "structure": {"cell": {"a": 3.037, "c": 19.463}, "sites": [["Ti", "2g", 0, 0, 0.1658], ["Ti", "2g", 0, 0, 0.3286], ["Ti", "2h", 0.5, 0.5, 0.0739], ["Ti", "2h", 0.5, 0.5, 0.4183], ["Fe", "1a", 0, 0, 0], ["Rh", "1b", 0, 0, 0.5], ["Rh", "2h", 0.5, 0.5, 0.2471]], "relaxed_in": "r²SCAN", "starting_structure": "a calculated one, made by putting other elements into a structure from the Materials Project or the Crystallography Open Database and relaxing it with the learned potential PET-OMat"}, "values": {"unscreened_plasma_energy_of_free_electrons_eV": 3.42, "least_unscreened_plasma_energy_over_polarisations_eV": 1.9, "polarisation_of_plasmon_and_onset": "across c", "lowest_plasmon_eV": 10.08, "interband_onset_eV": null, "reflectance_percent": {"450 nm": 55, "550 nm": 62, "633 nm": 60, "650 nm": 60}, "permittivity_at_633_nm": {"ε1": 4.2, "ε2": 34}, "interband_ε2": {"0.5 eV": 64, "0.75 eV": 54, "1 eV": 36, "1.25 eV": 35, "1.5 eV": 31, "2 eV": 34, "3 eV": 16, "5 eV": 11}, "colour_CIELAB": {"L*": 83, "a*": -3, "b*": 6, "C*": 6}, "sunlight_absorbed_by_an_opaque_piece_percent": 40, "daylight_through_a_10_nm_film_percent": 14, "width_of_hyperbolic_range_eV": 0.0, "absorption_of_a_small_sphere_in_water_um2_per_um3": {"400 to 700 nm": 12, "700 to 1350 nm": 3.9}, "mean_interband_ε2_from_800_to_2500_nm": 43}, "ground_state": {"method": "r²SCAN", "program": "dft", "energy_above_hull_meV_per_atom": 21, "magnetic_order": "ferrimagnetic", "kind_of_order_is_decided_in_this_method": false}, "notes_on_the_results": {"notes": ["The free electrons' plasma energy is 3.42 eV (4.0 across c and 1.9 along c). The plasmon is given for light polarised across c, where the crystal conducts best. That polarisation's ε₁ first rises through zero at 1.06 eV, but with an ε₂ of 36 that is too damped to count as a plasmon. The lowest zero that is sharp, or has little loss, is the plasmon at 10.08 eV.", "Up to 8 eV, the mean ε₂ of the transitions between bands has a local peak of 21 at 4.0 eV. For light polarised across c, the ε₂ of the transitions between bands is already over 1 at 0.3 eV, the lowest energy that is looked at, so no onset is given. A clear window, in which it stays under 1 just above the plasmon, is looked for only where the plasmon lies under 5 eV.", "The absorption of a small sphere of it in water has no strong, clear peak between 0.5 and 5 eV, but rises to 40 μm² per μm³ by 5 eV. The sphere's plasmon needs ε₁ near −3.5 and a small ε₂.", "From 2.69 eV to 3.27 eV, ε₁ is negative for one polarisation and positive for another, and that is the widest of several such stretches. But to count as hyperbolic it has to be larger in size than ε₂ in both, and no such range is 0.05 eV wide. Within that stretch it comes nearest at 3.08 eV, where ε is −1.2 + 16i across c and 1.2 + 17i along c.", "The remaining notes are on the crystal's structure and ground state.", "The magnetic order is undecided, since the lowest states are too close to rank with confidence. DFT often gives a metal weak moments that the real one lacks, so this one's may not be real."]}, "run_times": {"this_property": ["r²SCAN single point with independent-particle optics (12 atoms, 512 k-points, 128-point k-mesh for the optics, 199 bands, k·p interpolation between the k-points, spin-polarised): 91 s on 16 vCPUs (AMD EPYC)."]}}